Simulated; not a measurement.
{"title": "The residual resistivity of ZrN (rock salt) with Ti on sites of Zr, 12.0 for each 100 of all its sites, which is 24% of its Zr sites", "composition, at.%": {"Zr": 38.0, "N": 50.0, "Ti": 12.0}, "the perfect crystal": "ZrN (rock salt), Fm-3m (225)", "series": ["The residual resistivity of ZrN (rock salt) with Ti on sites of Zr", "The residual resistivity of ZrN (rock salt) with defects, about 12 for each 100 of all the crystal's sites", "The residual resistivity of nitrides with Ti on sites of the other element, about 12 for each 100 of all the crystal's sites"], "method": "The Kubo–Greenwood formula, summed by our own script on the levels and velocities of plane-wave PAW DFT in VASP 6.6.1, in r²SCAN, PBEsol and LDA, all on structures that PBEsol relaxed at 520 eV on 2×2×2 k-points. Each method has one self-consistent run on each cell, on 8 other inequivalent k-points, at 400 eV, with a Gaussian smearing of 0.1 eV and the PBE PAW datasets N, Ti_pv and Zr_sv. The runs have no spin, and no moments were tried. A periodic cell conducts perfectly by itself, so each one's conductivity, as a mean over directions, was summed with an added scattering rate η of 0.1 to 0.5 eV (a Lorentzian's half width), and fitted to 1/(ρ + aη) + cη. The result is the cells' mean ρ, and the extrapolation is our own. The atoms are at rest, so it leaves out phonons, as well as grain boundaries, surfaces, spin–orbit coupling and localisation beyond the cell.", "structures found by": "Three supercells of different shapes each had 104 Zr and 104 N sites. In each, 25 random Zr atoms were replaced by Ti. Each cell was shaken and relaxed on the learned potential PET-MAD, and PBEsol then relaxed its atoms and its cell. The disorder is frozen in, and wasn't annealed. We didn't calculate whether the crystal would hold so much, or would hold it in this form, so a real film may instead have other defects, clusters or a second phase.", "our tests": "We compared about 680 of our results with about 3 defects for each 100 sites, in PBEsol, with the dilute limit by another method and program, which they needn't match exactly. In hosts with ample carriers, about 530 defects with no spin gave a median of 0.99 times that limit, with four fifths between 0.78 and 1.22 times, and all between 0.3 and 2.5. Another 70 weak scatterers, whose limit is under 5 µΩ·cm, gave 0.8 to 2.3 times, and 34 that were run with spin 0.2 to 1.9. In semimetals and other hosts with few carriers, 46 gave 0.1 to 3.3 times. That leaves out the cases that we call unresolved and ten whose guests lay in another place, and no larger amount was compared. The functionals share these errors, so their spread is no bound on them.", "lab check": "This method narrowly passed its lab check on crystals. r²SCAN (or PBEsol, for three with moments) was off by a factor of 1.32 on average, where our limit for passing is 1.35, against the measured residual resistivities of 21 crystals with 2 to 26% of vacancies or solutes. It gave 0.6 to 1.3 times the measured value, but 3.5 times for one nitride whose perfect crystal is unstable. It put in the right order all ten pairs that differ only in amount, and whose measured values differ by over 20%. None had interstitials or exchanged atoms, and none was of NiAl, TiN, Ru, Mo, Rh or Ir.", "results": {"r²SCAN": {"the residual resistivity, in µΩ·cm": 4.9, "the same from each cell alone, µΩ·cm": [4.9, 5.5, 4.1], "the same from η of 0.2 to 0.6 eV, µΩ·cm": 5.6, "the same for the perfect crystal, which should give zero, µΩ·cm": 0.1, "states at the Fermi level, per eV and atom": 0.35, "the perfect crystal's states there": 0.31}, "PBEsol": {"the residual resistivity, in µΩ·cm": 4.6, "the same from each cell alone, µΩ·cm": [4.5, 5.3, 3.9], "the same from η of 0.2 to 0.6 eV, µΩ·cm": 5.2, "the same for the perfect crystal, which should give zero, µΩ·cm": 0.1, "states at the Fermi level, per eV and atom": 0.36, "the perfect crystal's states there": 0.32}, "LDA": {"the residual resistivity, in µΩ·cm": 4.7, "the same from each cell alone, µΩ·cm": [4.6, 5.4, 4.0], "the same from η of 0.2 to 0.6 eV, µΩ·cm": 5.3, "the same for the perfect crystal, which should give zero, µΩ·cm": 0.1, "states at the Fermi level, per eV and atom": 0.37, "the perfect crystal's states there": 0.32}}, "the methods' range, as % of their mean": 6, "the resistivity over the number of defects for each 100 of all the sites, µΩ·cm": {"r²SCAN": 0.41, "PBEsol": 0.38, "LDA": 0.39}, "each element's rough share of the states at the Fermi level within the atoms' spheres, in r²SCAN, %": {"Zr": 47, "N": 15, "Ti": 38}, "the relaxed cells, in PBEsol": {"density, g/cm³": 6.98, "the perfect crystal's density, g/cm³": 7.4, "swelling over the perfect crystal with as many sites, % by volume (unsure by 0.5 points or more)": -4.6, "the largest principal strain of any cell against the perfect crystal, at equal volumes, % (unsure by up to 2 points)": 0.2, "rms move of the atoms from their sites, Å": 0.05, "shortest and typical distance from an atom of the first element to the nearest of the second, Å": {"Ti–Ti": [3.02, 3.09], "Ti–Zr": [3.06, 3.11], "Ti–N": [2.1, 2.15], "Zr–Zr": [3.09, 3.14], "Zr–N": [2.17, 2.22], "N–N": [2.99, 3.08]}}, "the first cell": {"vectors, Å": [[6.733, -8.972, 6.73], [-11.2, -6.711, 0.003], [4.493, -6.726, -11.217]], "atoms, Å": [["N", -2.29, -17.94, -4.54], ["N", -2.22, -8.94, -8.96], ["N", 6.73, -15.63, -2.29], ["N", 8.91, -13.46, -2.3], ["N", 0.01, -17.92, -2.23], ["N", 2.22, -11.15, -6.72], ["N", 4.45, -8.98, -6.75], ["N", -4.47, -13.41, -6.74], ["N", -0.03, -15.68, -4.47], ["N", 2.33, -13.44, -4.41], ["N", 4.56, -11.28, -4.48], ["N", -4.41, -15.76, -4.5], ["N", 2.27, -15.63, -2.18], ["N", 4.51, -13.46, -2.24], ["N", 6.73, -11.29, -2.31], ["N", -2.21, -15.69, -2.31], ["N", -4.45, -8.95, -6.72], ["N", 4.45, -15.64, 0.04], ["N", 6.68, -13.47, -0.07], ["N", -2.21, -17.95, -0.01], ["N", -2.22, -11.19, -6.69], ["N", 0.05, -9.0, -6.74], ["N", 2.23, -6.79, -6.69], ["N", -6.67, -11.2, -6.72], ["N", -2.22, -13.45, -4.49], ["N", -0.03, -11.2, -4.54], ["N", 2.26, -8.92, -4.54], ["N", 4.45, -6.74, -4.49], ["N", -4.41, -11.2, -4.54], ["N", 0.09, -13.45, -2.2], ["N", 2.27, -11.27, -2.24], ["N", 4.5, -8.98, -2.26], ["N", -4.45, -13.45, -2.26], ["N", 0.1, -15.64, 0.02], ["N", 2.27, -13.51, -0.05], ["N", 4.49, -11.28, -0.01], ["N", -4.45, -15.7, -0.01], ["N", -4.41, -6.72, -4.55], ["N", 4.5, -13.51, 2.17], ["N", 6.74, -11.23, 2.28], ["N", -2.2, -15.7, 2.26], ["N", -2.22, -8.96, -4.5], ["N", 0.0, -6.73, -4.51], ["N", 2.25, -4.55, -4.47], ["N", -6.7, -8.96, -4.41], ["N", -2.23, -11.2, -2.32], ["N", 0.0, -8.96, -2.27], ["N", 2.25, -6.72, -2.3], ["N", -6.72, -11.14, -2.19], ["N", -2.15, -13.45, -0.01], ["N", 0.02, -11.27, -0.01], ["N", 2.25, -8.98, 0.0], ["N", 4.49, -6.66, 0.01], ["N", -4.54, -11.19, -0.01], ["N", 0.03, -13.46, 2.25], ["N", 2.26, -11.21, 2.3], ["N", 4.49, -8.97, 2.27], ["N", -4.47, -13.44, 2.26], ["N", -6.72, -6.71, -2.19], ["N", 2.2, -13.39, 4.47], ["N", 4.49, -11.2, 4.49], ["N", -4.46, -15.73, 4.49], ["N", -4.54, -8.94, -2.26], ["N", -2.25, -6.7, -2.32], ["N", 0.0, -4.42, -2.26], ["N", -8.95, -8.96, -2.18], ["N", -2.26, -8.96, -0.01], ["N", 0.01, -6.71, 0.0], ["N", 2.3, -4.42, 0.05], ["N", -6.79, -8.95, -0.04], ["N", -2.24, -11.21, 2.24], ["N", 0.01, -8.97, 2.27], ["N", 2.25, -6.66, 2.28], ["N", -6.78, -11.19, 2.26], ["N", -2.18, -13.46, 4.49], ["N", 0.07, -11.26, 4.49], ["N", 2.25, -9.0, 4.56], ["N", 4.48, -6.67, 4.55], ["N", -0.04, -17.93, -6.73], ["N", -6.73, -4.52, -0.04], ["N", 6.75, -17.86, -4.53], ["N", 8.93, -15.62, -4.48], ["N", -0.05, -20.17, -4.47], ["N", -4.55, -6.7, -0.01], ["N", -2.23, -4.45, -0.01], ["N", 0.06, -2.23, -0.05], ["N", -8.91, -6.78, 0.0], ["N", -4.5, -8.95, 2.25], ["N", -2.24, -6.7, 2.26], ["N", 0.07, -4.47, 2.25], ["N", -4.47, -15.73, -9.02], ["N", 2.25, -15.67, -6.71], ["N", 4.51, -13.46, -6.65], ["N", 6.79, -11.22, -6.72], ["N", -2.24, -15.73, -6.7], ["N", 2.25, -17.93, -4.46], ["N", 4.56, -15.63, -4.45], ["N", 6.73, -13.45, -4.43], ["N", -2.23, -13.45, -9.02], ["N", 0.01, -11.18, -8.93], ["N", 2.25, -8.95, -8.93], ["N", 4.49, -6.73, -8.97], ["N", -4.48, -11.2, -8.92], ["N", 0.01, -13.39, -6.72], ["Ti", 6.74, -15.64, -4.47], ["Ti", 8.91, -13.44, -4.48], ["Ti", -2.27, -17.92, -6.64], ["Ti", 4.55, -13.45, -4.46], ["Ti", 6.77, -11.26, -4.47], ["Ti", 6.74, -13.46, -2.32], ["Ti", 0.03, -11.19, -6.7], ["Ti", 2.23, -8.96, -6.71], ["Ti", -2.25, -15.74, -4.52], ["Ti", 2.27, -13.47, -2.2], ["Ti", 2.29, -15.6, 0.0], ["Ti", 4.49, -13.49, 0.0], ["Ti", -4.46, -11.22, -6.7], ["Ti", -2.23, -11.2, -4.54], ["Ti", 2.27, -6.74, -4.52], ["Ti", 0.06, -13.47, -0.05], ["Ti", -2.28, -6.68, -4.54], ["Ti", 0.03, -13.43, 4.54], ["Ti", 2.22, -11.21, 4.51], ["Ti", -6.73, -8.97, -2.18], ["Ti", 0.02, -2.24, -2.22], ["Ti", -6.75, -11.16, -0.02], ["Ti", 2.28, -4.46, 2.19], ["Ti", -8.91, -8.96, -0.01], ["Ti", -6.74, -6.72, -0.04], ["Zr", 6.76, -13.42, -6.66], ["Zr", 2.29, -20.19, -4.5], ["Zr", 4.53, -17.92, -4.5], ["Zr", -0.01, -13.42, -8.97], ["Zr", 2.24, -11.18, -8.95], ["Zr", 4.51, -8.98, -8.98], ["Zr", -0.02, -15.7, -6.7], ["Zr", 2.26, -13.42, -6.7], ["Zr", 4.52, -11.21, -6.71], ["Zr", -0.03, -17.93, -4.49], ["Zr", 2.29, -15.65, -4.46], ["Zr", 0.01, -20.17, -2.24], ["Zr", 2.27, -17.92, -2.21], ["Zr", 4.5, -15.62, -2.23], ["Zr", -4.45, -13.45, -8.98], ["Zr", -2.23, -11.2, -8.95], ["Zr", 0.02, -8.95, -8.96], ["Zr", 2.22, -6.7, -8.99], ["Zr", -4.43, -15.73, -6.72], ["Zr", -2.23, -13.41, -6.7], ["Zr", 4.47, -6.73, -6.72], ["Zr", 0.01, -13.43, -4.48], ["Zr", 2.26, -11.22, -4.49], ["Zr", 4.49, -8.98, -4.51], ["Zr", -2.25, -17.95, -2.3], ["Zr", 0.05, -15.66, -2.22], ["Zr", 4.51, -11.28, -2.27], ["Zr", 0.06, -17.93, 0.01], ["Zr", 6.73, -11.26, -0.02], ["Zr", -2.24, -8.97, -6.7], ["Zr", -0.01, -6.71, -6.72], ["Zr", 2.23, -4.51, -6.72], ["Zr", -4.44, -13.43, -4.51], ["Zr", 0.01, -8.96, -4.53], ["Zr", -4.45, -15.71, -2.28], ["Zr", -2.2, -13.45, -2.26], ["Zr", 0.02, -11.23, -2.25], ["Zr", 2.25, -8.96, -2.27], ["Zr", 4.48, -6.71, -2.24], ["Zr", -2.2, -15.68, 0.0], ["Zr", 2.26, -11.27, -0.02], ["Zr", 4.5, -8.97, 0.0], ["Zr", -2.21, -17.94, 2.27], ["Zr", 0.05, -15.68, 2.25], ["Zr", 2.26, -13.47, 2.22], ["Zr", 4.5, -11.23, 2.26], ["Zr", -6.7, -11.2, -4.48], ["Zr", -4.45, -8.96, -4.51], ["Zr", 0.0, -4.5, -4.5], ["Zr", -4.48, -11.18, -2.25], ["Zr", -2.25, -8.95, -2.28], ["Zr", 0.0, -6.71, -2.28], ["Zr", 2.26, -4.45, -2.22], ["Zr", -4.47, -13.43, 0.0], ["Zr", -2.22, -11.22, -0.01], ["Zr", 0.01, -8.96, 0.0], ["Zr", 2.26, -6.69, 0.02], ["Zr", -4.46, -15.7, 2.26], ["Zr", -2.19, -13.45, 2.25], ["Zr", 0.03, -11.24, 2.26], ["Zr", 2.25, -8.97, 2.27], ["Zr", 4.47, -6.68, 2.26], ["Zr", -2.19, -15.72, 4.52], ["Zr", 4.47, -8.97, 4.53], ["Zr", -4.51, -6.7, -2.25], ["Zr", -2.24, -4.46, -2.27], ["Zr", -4.54, -8.95, -0.02], ["Zr", -2.25, -6.71, -0.01], ["Zr", 0.04, -4.44, 0.0], ["Zr", -4.52, -11.19, 2.24], ["Zr", -2.24, -8.96, 2.25], ["Zr", 0.02, -6.7, 2.26], ["Zr", -4.5, -13.43, 4.52], ["Zr", -2.21, -11.21, 4.5], ["Zr", 0.04, -8.97, 4.54], ["Zr", -4.51, -4.46, -0.04], ["Zr", -2.26, -2.21, -0.03], ["Zr", 0.0, -0.01, -0.01], ["Zr", -6.76, -8.98, 2.21]]}, "run_times": ["relaxations with the learned potential PET-MAD, and not DFT, 4 runs (208 atoms): 23 to 28 s each on 4 vCPUs (AMD EPYC, Intel Xeon).", "PBEsol relaxation, in VASP, 4 runs (208 atoms): 1,912 to 5,376 s each on 32 vCPUs (AMD EPYC, Intel Xeon).", "r²SCAN single point with optical matrix elements, in VASP, 6 runs (208 atoms): 1,809 to 3,397 s each on 32 vCPUs (AMD EPYC, Intel Xeon).", "PBEsol single point with optical matrix elements, in VASP, 6 runs (208 atoms): 1,715 to 2,652 s each on 32 vCPUs (AMD EPYC, Intel Xeon).", "LDA single point with optical matrix elements, in VASP, 6 runs (208 atoms): 1,789 to 3,650 s each on 32 vCPUs (AMD EPYC, Intel Xeon)."]}